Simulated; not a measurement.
{"formula": "Ba2Ru3O8", "space_group": "C2/m", "property": "Bader charges", "method": {"name": "r²SCAN, with Bader's analysis of the density", "program": "our DFT code", "known_error": "In our tests on over 100 crystals, our DFT code's and VASP's mean charges of an element differed by 0.01 e in the median, and by about 0.3 e at most, in perchlorates, where our DFT code's match a calculation with all the electrons."}, "notes": ["Sites are numbered by element in the order of the structure's list, and are given only where an element's atoms differ by 0.05 e or more.", "A Bader charge is not an oxidation state: in a salt it's usually smaller, and in an alloy it also counts how the atoms share the space.", "Our own script averages the atoms' charges, and gives any maximum of the density on a bond between two like atoms of a non-metal or metalloid to those atoms.", "The remaining notes are on the crystal's structure and ground state.", "r²SCAN can choose the wrong magnetic order, or give one to a crystal that really has none."], "caution": "The crystal's structure or ground state is in some doubt; see the notes after the results.", "structure": {"cell": {"a": 12.1, "b": 6.38, "c": 5.374, "beta": 110.41}, "sites": [["Ba", "4i", 0.2828, 0, 0.822], ["Ru", "2a", 0, 0, 0], ["Ru", "4h", 0, 0.2553, 0.5], ["O", "4i", 0.0884, 0, 0.3999], ["O", "4i", 0.402, 0, 0.5134], ["O", "8j", 0.0894, 0.2137, 0.8784]], "relaxed_in": "r²SCAN", "starting_structure": "a calculated one from the Alexandria database"}, "values": {"mean_charges_e": {"Ba": 1.63, "Ru": 1.8, "O": -1.08}, "charges_of_unlike_sites_e": {"O1": -1.09, "O2": -1.04, "O3": -1.1}, "mean_basin_volumes_Å3": {"Ba": 25.5, "Ru": 11.7, "O": 13.5}}, "ground_state": {"method": "r²SCAN", "program": "our DFT code", "energy_above_hull_meV_per_atom": 67, "magnetic_order": "antiferromagnetic"}, "notes_on_the_results": {"notes": ["The remaining notes are on the crystal's structure and ground state.", "In its magnetic order, a distortion strains the crystal by up to 0.4% and shifts atoms by up to 0.03 Å, which is averaged out in the structure that is given.", "Without a U, the gap in r²SCAN of a compound with moments on an open d shell can be several times too narrow.", "The ground state leaves out spin–orbit coupling, which is strong on Ru, and can change or remove the moments, and with them the order and any gap."]}, "run_times": {"this_property": ["Our DFT code, r²SCAN single point with Bader charges (26 atoms, 105 k-points, spin-polarised): 46 s on 16 vCPUs (AMD EPYC)."]}}